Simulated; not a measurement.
{"formula": "Cs3Ru2As3", "space_group": "P2_1/m", "property": "relaxed structure and formation energy", "method": {"name": "r²SCAN+rVV10", "program": "dft"}, "notes": ["A learned potential took the relaxation's first steps, and DFT finished it. No distortion of lower symmetry was looked for, except any that an order of spins or orbitals brings, so the crystal may be unstable against one.", "The hull is built from a list of measured and predicted phases of these elements, in the same method. Most of those were relaxed by a learned potential and then loosely by DFT, which in a few left the potential's cell as it was.", "In our tests the cohesive energies of 22 transition metals missed by 0.4 eV per atom on average, and a compound carries its elements' errors in proportion.", "The states at the Fermi level are averaged over about 0.1 eV.", "A label such as Cs1 counts that element's sites, in the structure's order.", "The formation energy is relative to bcc Cs, hcp Ru and grey As.", "Our list of phases has no other structure of this formula, so none was compared."], "structure": {"cell": {"a": 7.984, "b": 5.844, "c": 10.531, "beta": 109.13}, "sites": [["Cs", "2e", 0.0297, 0.25, 0.3988], ["Cs", "2e", 0.6551, 0.25, 0.056], ["Cs", "2e", 0.9669, 0.25, 0.8527], ["Ru", "4f", 0.4919, -0.0002, 0.3609], ["As", "2e", 0.3104, 0.25, 0.1949], ["As", "2e", 0.3385, 0.25, 0.7239], ["As", "2e", 0.6733, 0.25, 0.5369]], "relaxed_in": "r²SCAN+rVV10", "before_relaxation": {"source": "a guess, made by putting other elements into another crystal's structure, and relaxing or resizing it with learned potentials", "space_group": "P2_1/m", "cell": {"a": 8.056, "b": 5.834, "c": 10.809, "beta": 109.28}, "sites": [["Cs", "2e", 0.0278, 0.25, 0.3968], ["Cs", "2e", 0.6564, 0.25, 0.0529], ["Cs", "2e", 0.9655, 0.25, 0.8533], ["Ru", "4f", 0.4941, 0.0006, 0.3622], ["As", "2e", 0.3154, 0.25, 0.1954], ["As", "2e", 0.3395, 0.25, 0.7239], ["As", "2e", 0.6698, 0.25, 0.5375]]}}, "values": {"formation_energy_eV_per_atom": -0.51, "energy_above_hull_meV_per_atom": 0, "cohesive_energy_eV_per_atom": 3.62, "band_gap_eV": 0.0, "states_at_fermi_level_per_eV_per_atom": 0.64, "unenhanced_sommerfeld_coefficient_mJ_per_K2_per_mol_of_atoms": 1.51, "density_g_per_cm3": 5.91, "volume_Å3_per_atom": 29.01, "magnetic_order": "none", "dimensions_of_bonding": 3, "is_polar": false, "nearest_neighbours_Å": {"Ru–As": 2.36, "Cs–As": 3.38}, "neighbours": {"Cs1": "7 As at 3.50 to 4.04 Å and 5 Cs (2 at 3.74, 1 at 3.86 and 2 at 3.95 Å)", "Cs2": "6 As at 3.52 to 4.01 Å and 4 Cs (2 at 3.76, 1 at 3.78 and 1 at 3.86 Å)", "Cs3": "5 As at 3.38 to 3.75 Å", "Ru": "4 As at 2.36 to 2.44 Å and 3 Ru (1 at 2.89 and 2 at 2.92 Å) [RuAs₄ tetrahedron, angles 105 to 114°]", "As1 and As2": "2 Ru at 2.36 to 2.37 Å (76 to 77° apart) and 7 Cs at 3.50 to 4.04 Å", "As3": "4 Ru (2 at 2.43 and 2 at 2.44 Å) and 4 Cs (1 at 3.38, 1 at 3.60 and 2 at 3.68 Å)"}, "shortest_distances_of_other_pairs_Å": {"Cs–Ru": 3.9}, "lowest_mixture_of_other_formulas": [{"formula": "CsRuAs", "space_group": "P2_1/m", "share_of_atoms": 0.562, "formation_energy_eV_per_atom": -0.455, "structure_is_from": "Alexandria"}, {"formula": "Cs5As4", "space_group": "C2/m", "share_of_atoms": 0.281, "formation_energy_eV_per_atom": -0.624, "structure_is_by_analogy": true}, {"formula": "CsRu2As2", "space_group": "I4/mmm", "share_of_atoms": 0.156, "formation_energy_eV_per_atom": -0.48, "structure_is_from": "the Materials Project"}], "energy_above_that_mixture_meV_per_atom": -3}, "notes_on_the_results": {"notes": ["Through its 4 As, Ru shares edges with 3 Ru, and corners with 2 Ru (Ru–As–Ru 115°). That count leaves out Cs.", "The relaxed crystal is itself among the listed phases, one built by analogy with a form of K₃Al₂As₃.", "No lower state came from starting with parallel or opposed spins. The first, coarse run had moments, which died in the relaxation."], "on_the_method": {"known_error": "On compounds with a large volume per atom in our tests, it missed measured formation enthalpies by 0.06 eV per atom and volumes by 1.7% on average. Its competing phases and elements may have used any of our builds. Put on one zero, their energies agreed within 0.13 meV per atom in nine of ten, but about one magnetic run in fifty ended in another state."}}, "run_times": {"relaxation_and_ground_state": ["The learned potential PET-MAD, first guess at the structure, which DFT may not use (16 atoms): 11 s on 4 vCPUs (Intel Xeon).", "r²SCAN+rVV10 single point, 12 runs: from 8 s (16 atoms, 72 k-points, light settings) to 82 s (32 atoms, 40 k-points, spin-polarised, light settings) on 16 vCPUs (Intel Xeon), summing to 6.3 min.", "r²SCAN+rVV10 relaxation, 2 runs (16 atoms, 96 k-points, spin-polarised, 7 steps): 69 s to 1.9 min each on 16 vCPUs (Intel Xeon).", "r²SCAN+rVV10 single point with band energies (16 atoms, 100 k-points, bands at 180 k-points): 53 s on 16 vCPUs (Intel Xeon).", "Together these used 2.7 vCPU-hours."]}}